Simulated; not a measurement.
{"formula": "TlS", "space_group": "I4/mcm", "property": "relaxed structure and ground state", "method": {"name": "PBE", "program": "VASP 6.6.1", "in_general": "The crystal is relaxed with density functional theory in VASP, a plane-wave PAW code, using PBE, a GGA functional, with spin. DFT starts from a learned potential's guess (PET-MAD or PET-OMat) where that lies near the starting structure, and from the starting structure too where the guess goes far. A few collinear magnetic orders are tried wherever a moment survives, and the relaxation keeps the starting symmetry unless such an order lowers it. All this is at 0 K, for perfectly ordered crystals, without zero-point energy, spin–orbit coupling, a Hubbard U or long-range dispersion forces. VASP gives the energies, forces and stresses, and our own optimiser moves the atoms and the cell, with the stress corrected for the finite cutoff.", "caveats": ["Spin–orbit coupling, which is left out, may narrow or close this gap. In our tests on 202 insulators with thallium, pooled over methods from PBE and r²SCAN to hybrids and G₀W₀, it took 0.15 eV off the gap in the median, and up to 1.0."]}, "structure": {"cell": {"a": 7.999, "c": 6.971}, "sites": [["Tl", "4a", 0, 0, 0.25], ["Tl", "4b", 0, 0.5, 0.25], ["S", "8h", 0.1702, 0.6702, 0]], "relaxed_in": "PBE", "starting_structure": "a measured one from the Crystallography Open Database", "before_relaxation": {"space_group": "I4/mcm", "cell": {"a": 7.786, "c": 6.8}, "sites": [["Tl", "4a", 0, 0, 0.25], ["Tl", "4b", 0, 0.5, 0.25], ["S", "8h", 0.179, 0.679, 0]]}}, "values": {"volume_Å3_per_atom": 27.88, "density_g_per_cm3": 7.04, "formation_energy_eV_per_atom": -0.204, "band_gap_eV": 0.7, "least_direct_gap_eV": 1.05, "magnetic_order": "none"}, "measured": ["Measured at an unlisted temperature: a = 7.786 Å and c = 6.800 Å (Hahn and Klingler, Zeitschrift für anorganische und allgemeine Chemie 260, 110, 1949; COD 1538054). The relaxed volume is 8.2% larger. In the measured cell, the relaxed fractional coordinates put every atom within 0.10 Å of its measured place."], "notes_on_the_results": {"notes": ["Relaxed TlS: space group I4/mcm, 8 atoms in the primitive cell, 27.88 Å³ per atom, 7.04 g/cm³", "Neighbours: Tl1 has 8 S at 3.44 Å and 2 Tl at 3.49 Å [TlS₈ square antiprism]. Tl2 has 4 S at 2.60 Å [TlS₄ tetrahedron, angles 96 to 117°]. S has 6 Tl (2 at 2.60 and 4 at 3.44 Å, the nearest two 84° apart).", "Formation energy: −0.204 eV per atom, from hcp Tl (space group P6_3/mmc) and orthorhombic S₈ (space group Fddd).", "Magnetism: no moments survive from a start with parallel spins.", "Band gap (PBE): 0.70 eV, indirect, from the zone-boundary point k = (1, 0, 0) to a point near k = (0.5, 0.5, 0.25). The least direct gap is 1.05 eV, at the zone-boundary point k = (1, 0, 0). Spin–orbit coupling, which is left out, may narrow or close this gap. In our tests on 202 insulators with thallium, pooled over methods from PBE and r²SCAN to hybrids and G₀W₀, it took 0.15 eV off the gap in the median, and up to 1.0. Here k is in the reciprocal axes of the conventional cell."]}, "run_times": {"this_calculation": ["VASP, PBE single point (8 atoms, 3×3×3 k-mesh, spin-polarised, light settings): 12 s on 16 vCPUs (AMD EPYC).", "The learned potential PET-OMat, finite-difference Hessian to precondition DFT's relaxation, 2 runs (8 atoms): 10 to 12 s each on 4 vCPUs.", "VASP, PBE relaxation, 2 runs (8 atoms): 42 s (3×3×3 k-mesh, 4 steps) and 1.8 min (5×5×5 k-mesh, 3 steps) on 16 vCPUs (Intel Xeon).", "VASP, PBE single point with band energies (8 atoms, 5×5×5 k-mesh, bands at 70 k-points): 56 s on 16 vCPUs (Intel Xeon).", "Together these used 59 vCPU-minutes."]}}